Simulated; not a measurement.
{"formula": "CuPN2", "space_group": "I-42d", "property": "point defect", "of": {"defect": "N vacancy"}, "method": {"name": "DD-RSH-CAM supercell at one k-point, with the atoms held where r²SCAN left them after a search in PBEsol, and corrected for its size", "program": "VASP 6.6.1, with our DFT code for the band gap and the permittivities, and pydefect 0.10.1 for the correction", "known_error": "Seven anion vacancies' levels were 0.2 eV from measured ones on average."}, "notes": ["Charges from +3 to −3 were calculated, in a supercell of 96 atoms whose images lie 9.9 Å apart. There, at one mean-value k-point, away from Γ, VASP relaxed 18 defect structures with PBEsol, and then, with r²SCAN, the best at each charge that the defect held. A relaxation stops, often at its first step in the second functional, once it is predicted to gain under 4 meV more in the first or 8 meV in the second, and that gain is counted. One that runs out of steps may have up to 50 meV left. The size correction (after Kumagai and Oba) uses a static permittivity of 10.3 to 10.4 by axis.", "The remaining notes are on the crystal's structure and ground state.", "The gap in r²SCAN is typically 20 to 30% too narrow, by our tests."], "caution": "Some of these results are doubtful; see the notes after them.", "structure": {"cell": {"a": 4.461, "c": 7.692}, "sites": [["Cu", "4a", 0, 0, 0], ["P", "4b", 0, 0, 0.5], ["N", "8d", 0.3341, 0.25, 0.125]], "relaxed_in": "r²SCAN", "starting_structure": "a calculated one from the Materials Project"}, "values": {"host_band_gap_eV": 4.13, "stable_charges": [1, 0, -1], "transition_levels": [{"charges": "+1/0", "above_valence_band_eV": 1.12, "below_conduction_band_eV": 3.01}, {"charges": "0/-1", "above_valence_band_eV": 2.17, "below_conduction_band_eV": 1.96}]}, "ground_state": {"method": "r²SCAN", "program": "our DFT code", "energy_above_hull_meV_per_atom": 16, "magnetic_order": "none"}, "notes_on_the_results": {"notes": ["VASP then ran DD-RSH-CAM on five of the defect's structures and on the perfect cell, with the atoms held. Those are the states that were stable in r²SCAN or might become so, and the hybrid hasn't tested any other charge. The valence-band top is the perfect cell's highest level, moved by r²SCAN's step from its k-point to the true top, and the gap of 4.1 eV is DD-RSH-CAM's by our DFT code. DD-RSH-CAM's share of exact exchange falls from 100% at short range to 16% at long range, which is the inverse of the crystal's electronic permittivity, and is half way between at 0.3 Å. In our tests DD-RSH-CAM gives Cu₂O its measured gap, but makes those of CuCl, CuBr and CuI 0.5 to 0.8 eV too wide.", "As the Fermi level rises through the gap, the defect's charge goes from +1 to 0, then −1. (+1/0) lies 1.12 eV above the valence-band top and 3.01 eV below the conduction-band bottom. (0/−1) lies 2.17 eV above the valence-band top and 1.96 eV below the conduction-band bottom.", "Counting from the valence-band top, the study from r²SCAN's energies, in HSE06's gap of 3.3 eV, has (0/−1) at 1.97 eV. That puts (0/−1) 1.31 eV below HSE06's conduction-band bottom.", "At a charge of +1, its 2 nearest P (at first 1.65 Å away) move about 0.05 Å outwards. At a charge of 0, with one unpaired electron and 50% of the atoms' spin on one Cu and two P, its 2 nearest P (at first 1.65 Å away) move about 0.05 Å outwards. At a charge of −1, its 2 nearest P (at first 1.65 Å away) move about 0.05 Å outwards.", "At a charge of +1, DD-RSH-CAM leaves a force of 1.9 eV/Å, net of any in the perfect cell, on an atom, so that state might gain up to some tenths of an eV by relaxing."]}, "run_times": {"this_property": ["Our DFT code, r²SCAN DFPT permittivity and Born charges with their ground state (8 atoms, 200 k-points, further k-points of its own for the field's response): 12 s on 4 vCPUs (AMD EPYC).", "Our DFT code, RPA@r²SCAN dielectric matrix at one q-point with its ground state (8 atoms, 9 k-points, 687 empty bands, 150 eV screening cutoff): 8 s on 4 vCPUs (AMD EPYC).", "Our DFT code, DD-RSH-CAM single point (8 atoms, 5×5×5 k-mesh): 18 s on 16 vCPUs (AMD EPYC).", "Our DFT code, DD-RSH-CAM's screened stand-in single point with band energies (8 atoms, 5×5×5 k-mesh, bands at 2 k-points): 20 s on 16 vCPUs (AMD EPYC).", "Our DFT code, r²SCAN single point (8 atoms, 5×5×5 k-mesh): 5 s on 4 vCPUs (AMD EPYC).", "Our DFT code, HSE06 single point with band energies (8 atoms, 5×5×5 k-mesh, bands at 2 k-points): 12 s on 16 vCPUs (AMD EPYC).", "Our DFT code, r²SCAN single point with band energies (8 atoms, 245 k-points, bands at 4 k-points): 7 s on 4 vCPUs (AMD EPYC).", "Our DFT code, r²SCAN DFPT Γ-point phonons, permittivity and Born charges with their ground state (8 atoms, 200 k-points, further k-points of its own for the field's response): 14 s on 16 vCPUs (AMD EPYC).", "pydefect, finite-size charge corrections, 23 runs: 2 to 3 s each on 4 vCPUs (AMD EPYC), summing to 59 s.", "Its runs, timed or not, include those on the perfect crystal, and the semilocal search for the defect's structures."]}}